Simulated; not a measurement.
{"formula": "TiB2", "space_group": "P6/mmm", "property": "relaxed structure and ground state", "method": {"name": "AM05", "program": "VASP 6.6.1", "in_general": "The crystal is relaxed with density functional theory in VASP, a plane-wave PAW code, using AM05, a GGA functional, with spin. DFT starts from a learned potential's guess (PET-MAD or PET-OMat) where that lies near the starting structure, and from the starting structure too where the guess goes far. A few collinear magnetic orders are tried wherever a moment survives, and the relaxation keeps the starting symmetry unless such an order lowers it. All this is at 0 K, for perfectly ordered crystals, without zero-point energy, spin–orbit coupling, a Hubbard U or long-range dispersion forces. VASP gives the energies, forces and stresses, and our own optimiser moves the atoms and the cell, with the stress corrected for the finite cutoff."}, "values": {"volume_Å3_per_atom": 8.34, "density_g_per_cm3": 4.61, "formation_energy_eV_per_atom": -1.133, "band_gap_eV": 0.0, "magnetic_order": "none"}, "structure": {"cell": {"a": 3.016, "c": 3.176}, "sites": [["Ti", "1a", 0, 0, 0], ["B", "2d", "1/3", "2/3", 0.5]], "relaxed_in": "AM05", "starting_structure": "a measured one from the Crystallography Open Database", "before_relaxation": {"space_group": "P6/mmm", "cell": {"a": 3.029, "c": 3.228}, "sites": [["Ti", "1a", 0, 0, 0], ["B", "2d", "1/3", "2/3", 0.5]]}}, "measured": ["Measured at an unlisted temperature: a = 3.029 Å and c = 3.228 Å (Möhr et al., Zeitschrift für anorganische und allgemeine Chemie, 1996; COD 2002799). The relaxed volume is 2.5% smaller."], "notes_on_the_results": {"notes": ["Relaxed TiB₂: space group P6/mmm, 3 atoms in the primitive cell, 8.34 Å³ per atom, 4.61 g/cm³", "Neighbours: Ti has 12 B at 2.36 Å and 8 Ti (6 at 3.02 and 2 at 3.18 Å). B has 3 B at 1.74 Å and 6 Ti at 2.36 Å.", "Formation energy: −1.133 eV per atom, from ω-Ti (space group P6/mmm; AM05 puts this form 16 meV per atom lower than hcp Ti) and α-rhombohedral B (space group R-3m).", "Magnetism: no moments. No lower state came from starting with parallel spins.", "Band gap (AM05): none, so it is a metal. Its electrons could fill whole bands, but these overlap the next by at least 0.86 eV. The density of states at the Fermi level, averaged over about 0.1 eV, is 0.13 per eV per atom."]}, "run_times": {"this_calculation": ["VASP, AM05 single point, 3 runs (3 atoms, light settings): from 8 s (6×6×6 k-mesh, spin-polarised) to 15 s (1,210 k-points, spin-polarised) on 16 vCPUs, summing to 32 s.", "The learned potential PET-OMat, finite-difference Hessian to precondition DFT's relaxation, 2 runs (3 atoms): 9 to 14 s each on 4 vCPUs.", "VASP, AM05 relaxation, 2 runs (3 atoms, 3 steps): 25 s (900 k-points) and 51 s (5,100 k-points) on 16 vCPUs (AMD EPYC).", "VASP, AM05 single point with band energies (3 atoms, 2,028 k-points, bands at 1,436 k-points): 44 s on 16 vCPUs (AMD EPYC).", "Together these used 42 vCPU-minutes."]}}